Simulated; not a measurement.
{"formula": "Mn3Ru4Al", "space_group": "Pmmm", "property": "magnetic ground state among collinear orders", "method": {"name": "r²SCAN", "program": "dft", "known_error": "On metals of V to Ni other than oxides and halides in our tests, it told rightly whether a magnet has a net moment or is an antiferromagnet in 82 of 96, made strong magnets' net moments 14% too large on average, and gave moments to 13 of 22 that have no magnetic order. Its competing phases and elements may have used any of our builds. Put on one zero, their energies agreed within 0.13 meV per atom in nine of ten, but about one magnetic run in fifty ended in another state."}, "notes": ["The moments are spins alone, and a site's is that within a sphere whose radius is about 0.4 of its atom's shortest bond.", "A label such as Mn1 counts that element's sites, in the structure's order.", "The polarisation is averaged over about 0.1 eV.", "Moments that are too large can reverse the polarisation's sign, as they do in iron.", "In our tests r²SCAN made most magnetic metals' net moments too large, a few by over half. A weak moment can be several times too large, and even a large one may not be real.", "r²SCAN's large moments on Mn made several metals' volumes over 5% too large in our tests."], "caution": "Some of these results are doubtful; see the notes after them.", "values": {"magnetic_order": "ferrimagnetic", "kind_of_order_is_decided_in_this_method": true, "net_moment_μB_per_formula_unit": 3.34, "magnetisation_T": 0.36, "site_moments_μB": {"Mn1": -3.27, "Mn2": 3.43, "Ru1": -0.12, "Ru2": -0.08}, "spin_polarisation_at_fermi_level_percent": 9, "list_of_orders": [{"order": "the ground state's order (spins opposed in none of the Mn1–Mn1 pairs at 2.99 Å, all of the Mn1–Mn2 pairs at 3.00 Å and none of the Mn2–Mn2 pairs at 4.20 Å)", "energy_meV_per_magnetic_atom": -8.2}, {"order": "parallel spins", "energy_meV_per_magnetic_atom": 0}, {"order": "spins opposed in none of the Mn1–Mn1 pairs at 2.99 Å, half of the Mn1–Mn2 pairs at 3.00 Å and none of the Mn2–Mn2 pairs at 4.20 Å", "energy_meV_per_magnetic_atom": 9.5}, {"order": "spins opposed in all of the Mn1–Mn1 pairs at 2.99 Å, half of the Mn1–Mn2 pairs at 3.00 Å and all of the Mn2–Mn2 pairs at 4.20 Å", "energy_meV_per_magnetic_atom": 19.6}]}, "structure": {"cell": {"a": 3.017, "b": 4.202, "c": 8.413}, "sites": [["Mn", "1a", 0, 0, 0], ["Mn", "2r", 0, 0.5, 0.2507], ["Ru", "1f", 0.5, 0.5, 0], ["Ru", "1h", 0.5, 0.5, 0.5], ["Ru", "2s", 0.5, 0, 0.2461], ["Al", "1c", 0, 0, 0.5]], "relaxed_in": "r²SCAN", "starting_structure": "a calculated one from the Alexandria database"}, "ground_state": {"method": "r²SCAN", "program": "dft", "energy_above_hull_meV_per_atom": 21}, "notes_on_the_results": {"notes": ["By their coarse meshes of k-points, the list's energies can be several meV off.", "Spins are opposed in all of the Mn1–Mn2 pairs at 2.98 Å and in none of the Mn1–Mn1 pairs at 3.02 Å.", "This is the lowest state found from 19 collinear starts. The list's distances and energies, per Mn, are from rougher runs with fewer k-points, on the structure relaxed from parallel spins. With the two compared states relaxed and with the full k-points, this state lies 11.2 meV per Mn below parallel spins. The list leaves out further states, from +20 up."]}}